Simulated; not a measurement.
{"formula": "Ba3Sb2O7", "space_group": "I4/mmm", "property": "electric field gradients and quadrupole couplings", "method": {"name": "r²SCAN", "program": "dft", "known_error": "In our tests on 74 crystals, 83 quadrupole couplings of various elements lay typically 10% from the measured ones, and within 25% four times in five, though small ones can be far off."}, "notes": ["The gradients are for atoms at rest. Vzz is the tensor's principal value of largest size. A coupling is the size of eQVzz/h, for the isotope's tabulated quadrupole moment Q (Stone, IAEA, INDC(NDS)-0833, 2021). A site's number counts its element's sites in the structure's order.", "Spin–orbit coupling is left out, which can move the gradients at and beside Sb. In our tests it moved some heavy elements' by next to nothing, and Bi's in Bi₂Se₃ by over half."], "caution": "The crystal's structure or ground state is in some doubt; see the notes after the results.", "structure": {"cell": {"a": 4.244, "c": 21.911}, "sites": [["Ba", "2a", 0, 0, 0], ["Ba", "4e", 0, 0, 0.1857], ["Sb", "4e", 0, 0, 0.4008], ["O", "2b", 0, 0, 0.5], ["O", "4e", 0, 0, 0.3054], ["O", "8g", 0, 0.5, 0.0986]], "relaxed_in": "r²SCAN", "starting_structure": "a calculated one from the Alexandria database"}, "values": {"sites": {"Ba1": {"Vzz_1e21_V_per_m2": 2.78, "asymmetry": 0.0, "isotope": "137Ba", "quadrupole_coupling_size_MHz": 15.9, "highest_NQR_line_MHz": 7.94}, "Ba2": {"Vzz_1e21_V_per_m2": -7.23, "asymmetry": 0.0, "isotope": "137Ba", "quadrupole_coupling_size_MHz": 41.3, "highest_NQR_line_MHz": 20.6}, "Sb": {"Vzz_1e21_V_per_m2": -7.1, "asymmetry": 0.0, "Vzz_axis": "along c (towards a neighbouring O)", "isotope": "121Sb", "quadrupole_coupling_size_MHz": 93.3, "highest_NQR_line_MHz": 28.0}, "O1": {"Vzz_1e21_V_per_m2": 10.8, "asymmetry": 0.0, "isotope": "17O", "quadrupole_coupling_size_MHz": 6.7, "highest_NQR_line_MHz": 2.01}, "O2": {"Vzz_1e21_V_per_m2": 5.32, "asymmetry": 0.0, "isotope": "17O", "quadrupole_coupling_size_MHz": 3.29, "highest_NQR_line_MHz": 0.988}, "O3": {"Vzz_1e21_V_per_m2": 11.0, "asymmetry": 0.06, "isotope": "17O", "quadrupole_coupling_size_MHz": 6.84, "highest_NQR_line_MHz": 2.05}}}, "ground_state": {"method": "r²SCAN", "program": "dft", "energy_above_hull_meV_per_atom": 119, "magnetic_order": "none"}, "notes_on_the_results": {"notes": ["By Löwdin's projections, Sb's p orbital along the axis of Vzz holds 0.61 electrons, and the two across it 0.58 each on average. These counts move charge from anions to cations, so they compare only between sites with like neighbours, and to about 0.03 electron. In our tests an imbalance of under 0.2 electron followed the gradient poorly.", "At Ba1, Ba2, O1, O2 and O3, a coarser mesh of k-points may change the gradient by up to a quarter, or by 0.04 × 10²¹ V/m² where it is small.", "The remaining notes are on the crystal's structure and ground state.", "By the formula's charges, its Sb has a partly filled s shell, so in the real crystal those ions may split into two valences and open a gap. In our tests BaBiO₃, SrBiO₃ and BiO₂ were metals with one Bi site, but had gaps in lower forms with two."]}, "run_times": {"this_property": ["r²SCAN single point with electric field gradients (12 atoms, 1,125 k-points): 10 s on 16 vCPUs (AMD EPYC).", "r²SCAN single point with electric field gradients (12 atoms, 512 k-points): 12 s on 4 vCPUs (AMD EPYC).", "r²SCAN single point (12 atoms, 512 k-points): 20 s on 4 vCPUs (AMD EPYC).", "Together these used 4.8 vCPU-minutes."]}}